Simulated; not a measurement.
{"formula": "SrCaZnAsP", "space_group": "Cmc2_1", "property": "dielectric response", "method": {"name": "r²SCAN perturbation theory, at 0 K", "program": "dft", "known_error": "In our tests against measurements, in r²SCAN, electronic permittivities of main-group and closed-shell compounds were typically 4% too high (65 crystals), and static ones under 20 were 4% off (85, mostly measured at room temperature)."}, "notes": ["In our tests on crystals that have gaps under 1.5 eV and no Pb or Bi, the electronic permittivity was up to 40% off.", "The indices and the reflectance, at normal incidence, hold well below the gap and above the vibrations, and the polarisability is by Clausius and Mossotti's relation. A single permittivity is a mean over directions, and the single index and the reflectance follow from the mean electronic permittivity. The principal indices are listed lowest first, and the birefringence is their spread.", "Tensors have x along a and y in the plane of a and b, and a Born tensor is that of the atom at its site's listed position, with a row for each direction of the field.", "The listed frequencies are harmonic, at Γ and transverse, with each degenerate set given once. Stability away from Γ wasn't calculated.", "The static permittivity is for a cell that keeps its shape, so it leaves out any part from a piezoelectric strain.", "The remaining notes are on the crystal's structure and ground state.", "The gap in r²SCAN is typically 20 to 30% too narrow, by our tests."], "caution": "Some of these results are doubtful; see the notes after them.", "structure": {"cell": {"a": 4.223, "b": 16.565, "c": 6.88}, "sites": [["Sr", "4a", 0, 0.1988, 0], ["Ca", "4a", 0, 0.0244, 0.2975], ["Zn", "4a", 0, 0.4095, 0.1443], ["As", "4a", 0, 0.1642, 0.5471], ["P", "4a", 0, 0.443, 0.5058]], "relaxed_in": "r²SCAN", "starting_structure": "a calculated one from the Open Quantum Materials Database"}, "values": {"static_permittivity": 16.3, "electronic_permittivity": 8.68, "ionic_permittivity": 7.64, "refractive_index": 2.95, "principal_refractive_indices": [2.916, 2.929, 2.995], "birefringence": 0.078, "reflectance_below_the_gap": 0.243, "electronic_polarisability_Å3_per_formula_unit": 20.7, "static_permittivity_tensor": [[15.1, 0, 0], [0, 16.7, 0], [0, 0, 17.1]], "electronic_permittivity_tensor": [[8.97, 0, 0], [0, 8.5, 0], [0, 0, 8.58]], "born_charges_e": [{"site": "Sr", "mean": 2.51, "tensor": [[2.18, 0, 0], [0, 3.27, 0.37], [0, 0.47, 2.08]]}, {"site": "Ca", "mean": 2.0, "tensor": [[2.33, 0, 0], [0, 1.46, 0.21], [0, 0.18, 2.22]]}, {"site": "Zn", "mean": 1.63, "tensor": [[1.93, 0, 0], [0, 1.37, 0.19], [0, -0.17, 1.59]]}, {"site": "As", "mean": -2.98, "tensor": [[-3.2, 0, 0], [0, -3.12, 0.14], [0, -0.06, -2.61]]}, {"site": "P", "mean": -3.17, "tensor": [[-3.24, 0, 0], [0, -2.98, -0.37], [0, -0.24, -3.29]]}], "infrared_active_frequencies_cm-1": [82, 87, 88, 99, 110, 110, 124, 134, 146, 149, 152, 162, 180, 198, 200, 226, 239, 242, 247, 260, 274, 279], "permittivity_that_each_adds": [0.24, 0.2, 0.39, 0.15, 0.45, 0.02, 0.13, 0.02, 0.13, 1.14, 0.03, 0.7, 0.64, 0.02, 0.91, 0.21, 0.0, 0.49, 0.8, 0.85, 0.03, 0.05], "other_optical_frequencies_cm-1": [83, 109, 174, 203, 232], "highest_polar_longitudinal_frequency_cm-1": 306}, "ground_state": {"method": "r²SCAN", "program": "dft", "energy_above_hull_meV_per_atom": 0, "magnetic_order": "none"}, "notes_on_the_results": {"notes": ["The k-mesh may be coarse for the vibrations. It wasn't refined further, since a small error in their forces would change the static permittivity by under 4%.", "The least direct gap is only 1.31 eV in r²SCAN, whose gaps are usually too narrow, so the electronic permittivity and the figures that grow with it may be too large. In our tests r²SCAN's ε∞ was 7% above measurement in GaAs, but 29% in Cu₂O, whose band edge has d states.", "Of the 7.64 that the ions add to the mean permittivity, 1.14 comes from the vibration at 149 cm⁻¹ (kinetic energy 60% Sr and 25% As), 0.91 from that at 200 cm⁻¹ (53% Zn and 38% As) and 0.85 from that at 260 cm⁻¹ (62% P and 36% Ca). The lowest vibration that adds 0.1 or more is at 82 cm⁻¹ (59% Sr and 32% Zn), and adds 0.24. The polar vibrations' mean frequency, weighted by what each adds and taken over inverse squares, is 149 cm⁻¹.", "The lowest optical vibration's kinetic energy is 59% Sr and 32% Zn, and the highest one's 67% P and 29% Ca."]}, "run_times": {"this_property": ["r²SCAN DFPT Γ-point phonons, permittivity and Born charges with their ground state (10 atoms, 135 k-points, further k-points of its own for the field's response): 58 s on 16 vCPUs (AMD EPYC)."]}}